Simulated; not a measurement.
{"formula": "TlGa2Cl8", "space_group": "C2/m", "property": "effective masses", "method": {"name": "r²SCAN+rVV10 without spin–orbit coupling or phonons, as the bare bands' conductivity masses, averaged over each edge's carriers at 300 K", "program": "The DFT code and BoltzTraP2 26.3.1"}, "notes": ["A carrier's mass is the harmonic mean over directions.", "The distance to the next band is the least at one k-point, among the states within 0.1 eV of the edge.", "The moments are held in their order, which a real crystal may have lost at 300 K. Another order, even of nearly the same energy, can halve or double a heavy mass.", "The remaining notes are on the crystal's structure and ground state.", "r²SCAN+rVV10 can choose the wrong magnetic order, or give one to a crystal that really has none."], "caution": "Some of these results are doubtful; see the notes after them.", "values": {"electron_mass_mₑ": 8.5, "electron_masses_by_direction_mₑ": {"normal to the bc plane": 3.8, "along c": 19, "along b": 28}, "electron_density_of_states_mass_mₑ": 5.9, "effective_density_of_conduction_states_at_300_K_per_cm3": 3.6e+20, "distance_to_the_next_conduction_band_of_its_spin_eV": 3.4, "hole_mass_mₑ": 7.6, "hole_masses_by_direction_mₑ": {"at 18° from a": 4.7, "along b": 7.3, "at 18° from the normal to the ab plane": 22}, "hole_density_of_states_mass_mₑ": 12, "effective_density_of_valence_states_at_300_K_per_cm3": 9.9e+20, "distance_to_the_next_valence_band_of_its_spin_eV": 1.05}, "structure": {"cell": {"a": 12.838, "b": 7.533, "c": 6.466, "beta": 100.88}, "sites": [["Tl", "2a", 0, 0, 0], ["Ga", "4i", 0.1971, 0, 0.6601], ["Cl", "4i", 0.1844, 0, 0.3135], ["Cl", "4i", 0.3638, 0, 0.784], ["Cl", "8j", 0.1087, 0.2281, 0.7534]], "relaxed_in": "r²SCAN+rVV10", "starting_structure": "a calculated one from the Alexandria database"}, "ground_state": {"method": "r²SCAN+rVV10", "program": "dft", "energy_above_hull_meV_per_atom": 53, "magnetic_order": "antiferromagnetic"}, "notes_on_the_results": {"notes": ["The gap of these bands, 0.34 eV, is well under HSE06's, 0.91, so their edges may be other states than the real ones, or have other shapes.", "The magnetic cell is twice as large as the crystal's primitive cell. That folds the bands, so the next band can be the same one, brought from another wavevector.", "The remaining notes are on the crystal's structure and ground state.", "The crystal's relaxation moved far from the starting structure.", "In r²SCAN+rVV10, a gap as narrow as this crystal's is often half the real one, or less.", "By the formula's charges, its Tl has a partly filled s shell, so in the real crystal those ions may split into two valences, and have no moments. In our tests the lowest forms of BaBiO₃, SrBiO₃ and BiO₂ had two Bi sites and no moments."], "on_the_method": {"known_error": "We have no test on magnets or on bands as narrow as its electrons' and holes', whose masses depend strongly on the functional, and whose real carriers often hop as small polarons."}}, "run_times": {"this_property": ["r²SCAN+rVV10 single point with band energies, 6 runs (22 atoms, 180 k-points, spin-polarised): from 31 s (bands at 35 k-points) to 2.8 min (bands at 320 k-points) on 16 vCPUs, summing to 9.7 min.", "BoltzTraP2, band interpolation and Boltzmann transport (22 atoms, 4 bands, 369 irreducible k-points): 2 s on 4 vCPUs (AMD EPYC).", "Together these used 2.6 vCPU-hours."]}}